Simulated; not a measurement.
{"formula": "CaCu2F12", "space_group": "P-4m2", "property": "one free layer's structure and bands, and the energy to peel it off the crystal", "method": {"name": "r²SCAN+rVV10, with HSE06 for the gap that is marked so", "program": "dft", "known_error": "In our tests its exfoliation energies lay within the wide scatter of measurements for three crystals and 35% under the one measurement for a fourth, the gaps of 11 monolayers were on average a fifth narrower than tunnelling spectra give on a substrate (which itself narrows them), and the ionisation energies of three dichalcogenides were within 0.15 eV of the usual values on a substrate, so that with the narrow gaps their affinities came out 0.4 to 0.6 eV too large, while wide-gap BN's ionisation energy was 1.5 eV too small. Those tests were all without HSE06."}, "notes": ["Energies are for each Å² that the layer has in the crystal.", "The layer's values leave out spin–orbit coupling.", "The shortest contact between the crystal's layers is F–F.", "The layer was relaxed with about 14 Å of vacuum between its images, keeping its symmetry, and wasn't tested for distortions or unstable vibrations. Its cell is converged to about 0.3% by its stress, with any steps made between relaxations in fixed cells.", "The space group and the ground state are the bulk crystal's, as are the sizes of the errors in the later notes, though their warnings about the method hold for the layer too.", "The remaining notes are on the crystal's structure and ground state.", "In our tests on oxides and fluorides of Cu or Ag that is beyond divalent, the gap in r²SCAN+rVV10 was typically 45 to 65% narrower than HSE06's, which may itself be too wide."], "caution": "Some of these results are doubtful; see the notes after them.", "values": {"exfoliation_energy_meV_per_Å2": 10.6, "exfoliation_energy_meV_per_atom": 23, "exfoliation_energy_without_relaxing_the_layer_meV_per_Å2": 13.2, "layer_band_gap_eV": 0.91, "layer_gap_is_direct": true, "layer_valence_top_at": "M", "layer_conduction_bottom_at": "M", "layer_band_gap_hse06_eV": 2.44, "layer_ionisation_energy_eV": 10.98, "layer_electron_affinity_eV": 10.07, "layer_magnetic_order": "none", "layer_thickness_between_outermost_nuclei_Å": 7.04, "layer_strain_when_freed_percent": -7.3, "layer_spacing_in_the_crystal_Å": 6.09, "shortest_contact_between_layers_Å": 2.59}, "structure": {"free_layer": {"layer_group_in_its_standard_setting": "p-4m2", "cell": {"a": 5.266, "b": 5.266, "gamma": 90.0}, "columns": ["element", "x", "y", "height_Å"], "atoms": [["Ca", 0.0, 0.0, 0.0], ["Cu", 0.5, 0.0, -1.796], ["Cu", 0.0, 0.5, 1.796], ["F", 0.5, 0.0, -3.519], ["F", 0.2566, 0.2284, -1.717], ["F", 0.2566, 0.7716, -1.717], ["F", 0.7434, 0.2284, -1.717], ["F", 0.7434, 0.7716, -1.717], ["F", 0.5, 0.0, -0.01], ["F", 0.0, 0.5, 0.01], ["F", 0.2284, 0.2566, 1.717], ["F", 0.2284, 0.7434, 1.717], ["F", 0.7716, 0.2566, 1.717], ["F", 0.7716, 0.7434, 1.717], ["F", 0.0, 0.5, 3.519]], "relaxed_in": "r²SCAN+rVV10"}, "bulk_crystal": {"cell": {"a": 5.681, "c": 6.094}, "sites": [["Ca", "1a", 0, 0, 0], ["Cu", "2g", 0, 0.5, 0.2513], ["F", "2g", 0, 0.5, 0.5362], ["F", "2g", 0, 0.5, 0.9607], ["F", "8l", 0.211, 0.2721, 0.2427]], "relaxed_in": "r²SCAN+rVV10", "starting_structure": "a guess, made by putting other elements into another crystal's structure, and relaxing or resizing it with learned potentials"}}, "ground_state": {"method": "r²SCAN+rVV10", "program": "dft", "energy_above_hull_meV_per_atom": 150, "magnetic_order": "none"}, "notes_on_the_results": {"notes": ["Where the edges lie is less sure than the gap, since other valleys may come close.", "In HSE06, by the DFT code, at the same positions and without spin–orbit coupling, the layer's gap is 2.44 eV, direct or nearly so. The crystal's gap in HSE06 is 2.07 eV."]}, "run_times": {"this_property": ["r²SCAN+rVV10 single point, 4 runs (15 atoms): from 17 s (36 k-points, cell with vacuum) to 23 s (6×6×6 k-mesh) on 4 vCPUs (AMD EPYC), summing to 78 s.", "r²SCAN+rVV10 single point, 3 runs (15 atoms, 6×6×6 k-mesh): 11 to 12 s each on 16 vCPUs (AMD EPYC), summing to 34 s.", "r²SCAN+rVV10 relaxation in a fixed cell, 7 runs (15 atoms, 36 k-points, cell with vacuum): from 10 s to 17 s (both of those: 5 steps) on 16 vCPUs (AMD EPYC), summing to 86 s.", "r²SCAN+rVV10 single point with band energies, 2 runs (15 atoms, 36 k-points, cell with vacuum): 12 s (bands at 14 k-points) and 16 s (bands at 42 k-points) on 16 vCPUs (AMD EPYC).", "HSE06 single point with band energies (15 atoms, 36 k-points, bands at 4 k-points): 28 s on 32 vCPUs (AMD EPYC).", "HSE06 single point with band energies (15 atoms, 5×5×5 k-mesh, bands at 4 k-points): 36 s on 16 vCPUs (AMD EPYC).", "Together these used 69 vCPU-minutes."]}}